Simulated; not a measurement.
{"material": "amorphous SiO₂/largely crystalline HfO₂ with an oxide layer of 75% Al and 25% Ga", "family": "dipole layers between amorphous silica and largely crystalline hafnia", "design": {"dopant": "Ga", "codopant": "Al", "share": 75}, "added_cations_1e14_per_cm2": {"Al": 5.44, "Ga": 1.81}, "method": "Learned potentials made this structure. NEP89 quenched the two films, and PET-MAD relaxed them, and then, with every mass set to 25 u, melted the middle of the stack at 5000 K, held it at 3200 K for 4.5 ps, cooled it to 1400 K in 9 ps and then to 100 K, and relaxed it. r²SCAN at 500 eV (PAW, Γ point, dipole correction) then relaxed it for up to 12 steps, towards 0.12 eV/Å. Atoms tagged 0 stayed where the potentials put them, and those tagged 2 moved as one body. The undoped stacks' and crystalline oxides' values were calculated beforehand in the DFT code, with the same PAW files. A threshold shift is the vacuum step of a blank, which is the same stack with a layer of HfO₂, less this stack's.", "check_against_measurements": "This method missed its check: for six elements, differences between mean shifts were 0.32 V off, where 0.25 was allowed and predicting no change gives 0.44. That supports a large change's direction, and not its size. The other quantities are unchecked. Measured with Al alone, in other stacks: +40 mV for each 10¹⁴/cm² (Suarez-Segovia et al., IEEE Electron Device Letters), and +0.12 V for 0.56 nm of its oxide (Zheng et al., IEEE Transactions on Electron Devices, 2022). No measured shift was compared for Ga.", "limits": "There is no silicon channel, gate metal or fixed charge, and the layer was put at the interface by hand. The potentials have no explicit long-range electrostatics. PET-MAD's energies favour large dipoles more than r²SCAN's do, so it probably exaggerates differences between layers. The slab's free faces can set its gap. The melt's height is fixed by an assumed volume for each oxide, which the added thickness mostly repeats.", "note": "This is one small glass. Its step scatters from glass to glass by 0.6 to 1.2 V, depending on the layer, so only the mean of many is a prediction. A state's shares are as the DFT code divides it among the atoms, and another division would give other shares.", "zero_of_the_shifts": "The blank only adds HfO₂ to HfO₂, which should shift nothing, yet its vacuum step lies 0.26 ± 0.05 V from that of the stack with no layer, for an unknown cause. So the zero of these shifts is unsure by about that much, and those from the blank were mostly more negative than the measured ones.", "threshold_shift_of_all_cells_V": {"mean": 0.193, "standard_error": 0.076, "cells": 128, "mean_from_the_stack_with_no_layer": 0.458}, "r2SCAN": {"vacuum_step_hafnia_less_silica_eV": -1.406, "slab_gap_eV": 4.294, "highest_filled_state_shares": {"O": 0.94, "Si": 0.0, "Hf": 0.05, "Al": 0.01, "Ga": 0.0}, "lowest_empty_state_shares": {"O": 0.4, "Si": 0.0, "Hf": 0.6, "Al": 0.0, "Ga": 0.0}, "threshold_shift_V": -0.114, "largest_force_left_eV_per_angstrom": 0.111, "dopants": {"Al": {"effective_coordination_number": 4.21, "oxygen_bond_angstrom": 1.812, "share_of_its_oxygens_on_Si": 0.65, "share_of_its_oxygens_on_Hf": 0.4}, "Ga": {"effective_coordination_number": 4.13, "oxygen_bond_angstrom": 1.878, "share_of_its_oxygens_on_Si": 0.44, "share_of_its_oxygens_on_Hf": 0.56}}, "Si_O_Si_bridges": 39, "oxygens_on_one_Si": 18, "O_O_bonds": 0}, "structure_from_the_learned_potentials": {"cell_angstrom": [10.5, 10.5, 29.0], "elements": "O Si O Si O O O Si O O Si Si O O Si Si O Si O Si O O O O O O Si O O Si Si O Si O O O O O O O O O Si O Si Si Si Si O O O O O O O O Si Si O O O O Si Si O O Si O O O O Si O O Hf O Hf O O O O O O O Hf Hf O Hf O O O O O O O O O O O Hf O Hf O O O Hf Hf O Hf O Hf O O O O Hf O O O O O Hf Hf Hf O Hf O Hf O O O O O Hf Hf O Hf Hf Hf O Hf O Hf O O O O O O O Al O Al O Al O O Al Al Al O Ga O Ga", "tags": "10011010111001110001011000111001110010000001100101111000100010110011111012112111111111122212211122222221211122212221212122211111222121122221112211111111111111111111", "positions_angstrom": [[5.796, 0.508, 12.228], [8.084, 5.656, 6.818], [2.458, 1.23, 8.015], [1.664, 2.216, 11.25], [4.273, 6.553, 10.218], [4.621, 7.228, 5.723], [2.329, 3.16, 10.092], [8.967, 0.831, 7.403], [4.142, 8.62, 12.234], [6.202, 8.27, 10.746], [3.527, 3.633, 15.101], [7.81, 8.662, 7.02], [7.625, 8.585, 8.653], [8.39, 6.66, 10.947], [1.503, 6.805, 12.468], [6.796, 9.376, 9.775], [8.011, 5.58, 8.447], [2.859, 3.557, 5.985], [8.404, 7.239, 6.492], [8.435, 5.687, 14.871], [5.014, 1.647, 7.461], [9.654, 9.334, 14.222], [0.415, 2.809, 12.065], [6.356, 9.006, 6.388], [0.539, 3.223, 8.183], [4.599, 8.04, 8.187], [2.608, 1.138, 13.696], [8.938, 4.227, 10.376], [5.627, 6.548, 12.501], [5.016, 5.669, 6.138], [3.93, 6.607, 8.613], [7.701, 10.419, 10.611], [1.25, 7.388, 9.456], [4.518, 6.924, 15.244], [9.648, 1.973, 6.454], [4.716, 5.544, 7.715], [1.259, 0.935, 10.349], [10.43, 6.488, 9.171], [6.643, 5.344, 6.053], [5.637, 10.237, 8.977], [2.336, 6.854, 8.371], [2.965, 3.714, 7.597], [6.07, 1.26, 8.608], [7.851, 2.316, 11.656], [4.912, 7.541, 11.335], [10.417, 3.417, 6.664], [4.815, 8.59, 6.658], [0.22, 9.604, 13.002], [9.85, 0.458, 8.697], [10.218, 9.821, 11.449], [8.182, 0.446, 13.292], [2.873, 1.768, 12.237], [1.85, 7.127, 10.923], [3.967, 4.629, 5.39], [7.546, 1.38, 7.961], [0.984, 8.976, 9.262], [7.363, 0.777, 11.994], [3.644, 0.997, 6.872], [3.87, 9.921, 6.442], [9.304, 4.615, 6.434], [6.493, 4.601, 11.127], [1.226, 3.705, 5.682], [8.996, 5.847, 9.706], [7.275, 3.356, 10.583], [8.76, 9.914, 6.615], [3.258, 1.998, 5.626], [0.236, 10.279, 9.922], [6.847, 0.732, 15.702], [6.234, 2.501, 9.666], [0.484, 5.598, 12.479], [0.994, 8.193, 13.089], [2.073, 2.758, 8.549], [8.598, 5.27, 18.95], [3.188, 9.017, 21.788], [8.237, 3.753, 17.606], [8.252, 7.658, 19.914], [1.436, 7.903, 22.073], [1.366, 7.816, 19.949], [9.9, 2.691, 17.78], [3.199, 4.3, 18.226], [10.082, 7.955, 18.058], [5.008, 4.95, 19.834], [4.956, 2.157, 19.927], [6.294, 9.045, 14.339], [3.026, 1.042, 19.433], [3.119, 5.839, 19.448], [6.785, 2.31, 17.899], [10.186, 10.49, 23.176], [8.435, 4.087, 23.602], [4.934, 4.087, 23.609], [3.341, 9.588, 19.004], [8.438, 1.281, 23.551], [1.438, 9.341, 23.6], [4.944, 7.504, 19.792], [6.384, 4.841, 17.768], [1.188, 5.277, 19.53], [10.185, 9.017, 21.787], [8.435, 9.339, 23.602], [4.935, 6.53, 23.552], [3.187, 5.237, 23.178], [10.183, 1.24, 21.591], [3.188, 10.486, 23.179], [1.433, 6.531, 23.545], [8.439, 2.517, 20.002], [1.432, 1.283, 23.548], [10.24, 1.592, 19.316], [10.163, 6.436, 19.52], [4.897, 9.253, 16.602], [6.686, 10.488, 23.178], [3.188, 3.767, 21.787], [8.434, 2.652, 22.076], [6.368, 9.9, 18.892], [6.682, 3.768, 21.788], [3.188, 1.24, 21.596], [4.936, 9.338, 23.605], [2.599, 6.755, 15.786], [6.68, 6.491, 21.596], [2.55, 2.35, 14.762], [6.683, 9.019, 21.786], [1.533, 2.335, 19.973], [10.186, 6.489, 21.592], [8.434, 7.902, 22.076], [6.684, 5.236, 23.18], [1.572, 8.768, 18.221], [1.136, 0.2, 18.6], [8.152, 8.899, 18.267], [9.749, 6.578, 15.193], [4.997, 0.765, 16.063], [1.439, 4.089, 23.602], [3.187, 6.49, 21.594], [4.939, 1.281, 23.554], [2.562, 4.823, 15.694], [8.437, 6.528, 23.546], [4.931, 3.468, 18.196], [6.558, 6.171, 19.321], [10.187, 3.765, 21.787], [4.936, 7.9, 22.077], [1.438, 2.651, 22.075], [10.187, 5.237, 23.175], [8.457, 9.064, 16.252], [6.923, 1.202, 19.526], [6.556, 7.573, 17.647], [4.935, 2.65, 22.079], [6.684, 1.242, 21.594], [4.341, 4.262, 13.858], [4.684, 3.009, 16.074], [1.273, 0.234, 13.56], [7.097, 6.563, 15.008], [8.4, 5.113, 13.237], [4.037, 1.376, 17.773], [9.98, 8.239, 15.623], [2.771, 6.498, 13.467], [4.464, 5.957, 13.717], [8.483, 4.362, 15.78], [5.086, 9.765, 13.195], [2.932, 7.114, 17.758], [1.241, 8.314, 16.112], [6.034, 7.829, 15.755], [7.254, 5.858, 12.033], [7.836, 10.054, 14.757], [8.764, 0.132, 19.061], [9.858, 4.258, 12.155], [3.933, 0.257, 14.246], [4.94, 8.79, 18.427]]}, "structure_after_r2SCAN": {"cell_angstrom": [10.5, 10.5, 29.0], "elements": "O Si O Si O O O Si O O Si Si O O Si Si O Si O Si O O O O O O Si O O Si Si O Si O O O O O O O O O Si O Si Si Si Si O O O O O O O O Si Si O O O O Si Si O O Si O O O O Si O O Hf O Hf O O O O O O O Hf Hf O Hf O O O O O O O O O O O Hf O Hf O O O Hf Hf O Hf O Hf O O O O Hf O O O O O Hf Hf Hf O Hf O Hf O O O O O Hf Hf O Hf Hf Hf O Hf O Hf O O O O O O O Al O Al O Al O O Al Al Al O Ga O Ga", "tags": "10011010111001110001011000111001110010000001100101111000100010110011111012112111111111122212211122222221211122212221212122211111222121122221112211111111111111111111", "positions_angstrom": [[5.793, 0.482, 12.246], [8.084, 5.656, 6.818], [2.458, 1.23, 8.015], [1.653, 2.121, 11.24], [4.263, 6.519, 10.202], [4.621, 7.228, 5.723], [2.325, 3.097, 10.11], [8.967, 0.831, 7.403], [4.061, 8.595, 12.167], [6.176, 8.254, 10.748], [3.338, 3.415, 14.954], [7.81, 8.662, 7.02], [7.625, 8.585, 8.653], [8.345, 6.599, 10.96], [1.406, 6.657, 12.338], [6.776, 9.358, 9.771], [8.011, 5.58, 8.447], [2.859, 3.557, 5.985], [8.404, 7.239, 6.492], [8.266, 5.38, 14.78], [5.014, 1.647, 7.461], [9.506, 9.061, 14.193], [0.415, 2.7, 12.081], [6.356, 9.006, 6.388], [0.539, 3.223, 8.183], [4.599, 8.04, 8.187], [2.487, 0.935, 13.666], [8.885, 4.161, 10.329], [5.536, 6.467, 12.454], [5.016, 5.669, 6.138], [3.93, 6.607, 8.613], [7.689, 10.404, 10.593], [1.241, 7.393, 9.427], [4.371, 6.702, 15.096], [9.648, 1.973, 6.454], [4.716, 5.544, 7.715], [1.21, 0.881, 10.329], [10.43, 6.488, 9.171], [6.643, 5.344, 6.053], [5.637, 10.237, 8.977], [2.336, 6.854, 8.371], [2.965, 3.714, 7.597], [6.07, 1.26, 8.608], [7.846, 2.284, 11.671], [4.876, 7.514, 11.319], [10.417, 3.417, 6.664], [4.815, 8.59, 6.658], [0.104, 9.398, 12.997], [9.85, 0.458, 8.697], [10.185, 9.684, 11.43], [8.226, 0.298, 13.224], [2.816, 1.541, 12.208], [1.853, 7.14, 10.881], [3.967, 4.629, 5.39], [7.546, 1.38, 7.961], [0.984, 8.976, 9.262], [7.359, 0.734, 11.987], [3.644, 0.997, 6.872], [3.87, 9.921, 6.442], [9.304, 4.615, 6.434], [6.447, 4.548, 11.128], [1.226, 3.705, 5.682], [8.992, 5.825, 9.715], [7.263, 3.326, 10.589], [8.76, 9.914, 6.615], [3.258, 1.998, 5.626], [0.19, 10.233, 9.924], [6.786, 0.513, 15.495], [6.225, 2.475, 9.677], [0.367, 5.484, 12.186], [0.859, 7.965, 13.093], [2.073, 2.758, 8.549], [8.251, 4.766, 18.748], [2.792, 8.504, 21.59], [7.824, 3.254, 17.419], [7.899, 7.157, 19.73], [1.04, 7.39, 21.875], [1.036, 7.301, 19.75], [9.454, 2.144, 17.532], [2.798, 3.938, 17.995], [9.746, 7.498, 17.844], [4.596, 4.524, 19.671], [4.563, 1.69, 19.761], [6.21, 8.829, 14.15], [2.636, 0.609, 19.226], [2.73, 5.448, 19.246], [6.268, 1.757, 17.657], [9.791, 9.977, 22.978], [8.04, 3.575, 23.404], [4.538, 3.574, 23.412], [3.023, 9.176, 18.78], [8.042, 0.769, 23.353], [1.043, 8.829, 23.402], [4.58, 7.06, 19.589], [6.025, 4.357, 17.648], [0.818, 4.801, 19.337], [9.79, 8.504, 21.589], [8.039, 8.826, 23.404], [4.54, 6.017, 23.354], [2.792, 4.724, 22.98], [9.788, 0.727, 21.394], [2.792, 9.974, 22.981], [1.037, 6.018, 23.347], [8.016, 2.069, 19.77], [1.036, 0.77, 23.351], [9.848, 1.129, 19.109], [9.799, 5.941, 19.308], [4.807, 9.007, 16.425], [6.291, 9.975, 22.98], [2.793, 3.255, 21.589], [8.039, 2.139, 21.878], [6.024, 9.408, 18.782], [6.286, 3.256, 21.591], [2.792, 0.728, 21.398], [4.541, 8.825, 23.408], [2.428, 6.551, 15.553], [6.285, 5.978, 21.398], [2.286, 2.198, 14.642], [6.288, 8.506, 21.588], [1.127, 1.884, 19.777], [9.79, 5.977, 21.394], [8.039, 7.39, 21.878], [6.289, 4.724, 22.982], [1.252, 8.34, 18.068], [0.754, -0.267, 18.458], [7.82, 8.437, 18.121], [9.59, 6.231, 15.14], [4.968, 0.583, 16.049], [1.043, 3.576, 23.404], [2.792, 5.978, 21.397], [4.544, 0.768, 23.356], [2.399, 4.638, 15.519], [8.042, 6.016, 23.348], [4.497, 3.071, 18.088], [6.195, 5.715, 19.148], [9.792, 3.253, 21.589], [4.54, 7.388, 21.879], [1.042, 2.139, 21.877], [9.791, 4.724, 22.977], [8.138, 8.677, 16.113], [6.527, 0.724, 19.351], [6.251, 7.131, 17.47], [4.54, 2.137, 21.881], [6.289, 0.73, 21.396], [4.196, 4.032, 13.729], [4.451, 2.732, 15.934], [1.177, -0.007, 13.579], [6.952, 6.306, 14.798], [8.341, 4.883, 13.153], [3.591, 1.057, 17.577], [9.731, 7.899, 15.584], [2.673, 6.272, 13.296], [4.362, 5.725, 13.573], [8.18, 4.059, 15.689], [5.018, 9.717, 13.133], [2.692, 6.771, 17.565], [1.002, 8.032, 16.001], [5.9, 7.61, 15.555], [7.201, 5.798, 12.04], [7.744, 9.81, 14.603], [8.383, -0.334, 18.932], [9.775, 4.076, 12.102], [3.858, 0.145, 14.228], [4.606, 8.34, 18.195]]}, "run_times": ["melt and quench of 2 cells with the learned potential PET-MAD, 64 runs (164 atoms): 2,020 to 6,448 s each on 4 vCPUs (AMD EPYC, Intel Xeon).", "r²SCAN relaxation, 128 runs (164 atoms): 102 to 666 s each on 16 vCPUs (AMD EPYC, Intel Xeon).", "HSE06 single point, 4 runs (164 atoms): 408 to 1,128 s each on 16 vCPUs (AMD EPYC, Intel Xeon)."]}